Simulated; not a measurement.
{"formula": "MnBO3", "space_group": "P-1", "property": "orbital make-up of the electronic states", "method": {"name": "r²SCAN+U (U = 1.7 eV on Mn), with Löwdin's projections of the states", "program": "our DFT code", "known_error": "In our tests on eleven compounds of Cr to Ni, VASP's U, which acts on other orbitals than our DFT code's, gave the d states 1 to 9 points more of the valence edge, in one made the lowest empty state another band's, and moved the d states' centre up by up to 0.4 eV and the anion's p down by up to 0.6 in the five where those were compared, while another choice of orbitals often changes a share by 10 to 60% of itself."}, "notes": ["Our DFT code projects the states on free atoms' orbitals, made orthogonal by Löwdin's method, and our own script averages over energy, so counts and shares are approximate.", "A shell's centre is the mean energy of the middle 80% of its filled states, over all its element's atoms, and its marks are the means around their 10% and 90% points. Its count includes its share of the bonds, so a formally empty shell has one too.", "What a shell has below the lowest energy that is counted, as in the 2s bands of N, O and F, is left out, so its count can be short.", "Energies are from the valence-band top, and states are counted down to −12 eV. A shell may have gaps between its marks, so its centre is a mean and needn't be a level. Weight in a distant band can pull a mark far out, and the centre too.", "The U lowers the filled states of the shell that it acts on and raises the empty ones, so these figures depend on its size.", "The shares of the highest filled and the lowest empty state are means over any states that are degenerate with them. Those within 0.3 eV can differ, since a flatter band nearby can outweigh that state.", "The rest of the states lies in shells that aren't named, such as most elements' outer s, or in no orbital, as between the atoms. Most metals' empty p shells aren't projected on, so their neighbours' counts and shares take in part of that weight.", "The remaining notes are on the crystal's structure and ground state.", "In our tests on oxides, the gap in r²SCAN with a U missed measured ones by 0.5 eV on average, and was about as often too wide as too narrow.", "r²SCAN+U can choose the wrong magnetic order, or give one to a crystal that really has none."], "caution": "The crystal's structure or ground state is in some doubt; see the notes after the results.", "structure": {"cell": {"a": 4.66, "b": 5.521, "c": 7.346, "alpha": 75.28, "beta": 87.58, "gamma": 88.36}, "sites": [["Mn", "1a", 0, 0, 0], ["Mn", "1b", 0, 0, 0.5], ["Mn", "1e", 0.5, 0.5, 0], ["Mn", "1h", 0.5, 0.5, 0.5], ["B", "2i", 0.0133, 0.5067, 0.2612], ["B", "2i", 0.4838, -0.0002, 0.7575], ["O", "2i", 0.151, 0.6477, 0.1004], ["O", "2i", 0.1717, 0.3661, 0.4055], ["O", "2i", 0.1894, 0.0038, 0.7641], ["O", "2i", 0.2819, 0.5034, 0.7297], ["O", "2i", 0.364, 0.1639, 0.1055], ["O", "2i", 0.3691, 0.8413, 0.3904]], "relaxed_in": "r²SCAN+U (U = 1.7 eV on Mn)", "starting_structure": "a calculated one from the Materials Project"}, "values": {"filled_shells": {"Mn 3d": {"electrons_per_atom": 4.9, "centre_eV": -4.15, "lower_mark_eV": -6.9, "upper_mark_eV": -1.4}, "B 2p": {"electrons_per_atom": 1.0, "centre_eV": -6.2, "lower_mark_eV": -7.6, "upper_mark_eV": -3.3}, "O 2p": {"electrons_per_atom": 5.0, "centre_eV": -4.59, "lower_mark_eV": -7.6, "upper_mark_eV": -1.9}}, "shares_within_0.3_eV_of_the_valence_band_top_percent": {"Mn 3d": 53, "O 2p": 41, "B 2p": 1, "the rest": 5}, "shares_within_0.3_eV_of_the_conduction_band_bottom_percent": {"Mn 3d": 54, "O 2p": 37, "B 2p": 1, "the rest": 8}, "shares_of_the_highest_filled_state_percent": {"Mn 3d": 51, "O 2p": 45, "B 2p": 1, "the rest": 3}, "shares_of_the_lowest_empty_state_percent": {"Mn 3d": 60, "O 2p": 29, "B 2p": 1, "the rest": 10}, "other_spins_edge_below_the_valence_band_top_eV": 1.59, "other_spins_edge_above_the_conduction_band_bottom_eV": 1.69, "top_and_bottom_have_opposite_spins": false}, "ground_state": {"method": "r²SCAN+U", "program": "our DFT code", "energy_above_hull_meV_per_atom": 12, "magnetic_order": "ferromagnetic"}, "notes_on_the_results": {"notes": ["The remaining notes are on the crystal's structure and ground state.", "Started from a learned potential's guess instead, DFT relaxes the crystal into another form, with space group C2/c and 9.15 Å³ per atom, which is 12 meV per atom lower.", "The crystal lies 12 meV per atom above another structure of this formula, one from the Materials Project in space group C2/c.", "The electrons with a U may settle in several states, and this is the lowest that a search found in this cell."]}, "run_times": {"this_property": ["Our DFT code, r²SCAN+U single point with density of states (20 atoms, 168 k-points, 1,056-point k-mesh for the density of states, spin-polarised): 1.9 min on 16 vCPUs (AMD EPYC)."]}}